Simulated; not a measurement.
{"formula": "Li3Bi2NpSe6", "space_group": "C2/m", "property": "magnetic ordering temperature, exchange couplings and magnons", "method": {"name": "r²SCAN linear response, with a classical Monte Carlo", "program": "The DFT code and UppASD 6.0.2", "known_error": "Our tests had too few crystals with such spins to give its error."}, "notes": ["These values belong to the calculated collinear order, which may well not be the real one, and another order would have others.", "The spins are turned slightly, with all the electrons free to relax, and the energy is mapped on E = −Σ J e·e over pairs of unit vectors, so a positive J favours parallel spins.", "The response is on a k-mesh of 32 points, with 252 empty bands and a smearing of 0.05 eV.", "The Curie–Weiss temperature is much rougher than an ordering temperature, and can have the wrong sign where couplings compete.", "With the same couplings, quantum spins S would have mean-field and Curie–Weiss temperatures (S + 1)/S times as large as these classical ones.", "The remaining notes are on the crystal's structure and ground state.", "A partly filled 5f shell has several states in r²SCAN, and a calculation can end in one that is up to 0.1 eV per atom above the lowest, with another gap and another ranking of the magnetic orders.", "The ground state's moments on neptunium are the spins alone, without the orbital moments that spin–orbit coupling brings. The real moments on neptunium, and their order, may be quite different, or they may vanish.", "r²SCAN puts the filled 5f levels of neptunium too high and the empty ones too low, so the real gap may be much wider than r²SCAN's.", "The ground state's band edges weren't searched for again with spin–orbit coupling, so its gap with that may be too wide. The ground state's two gaps alone don't show whether spin–orbit coupling has inverted the bands.", "With spin–orbit coupling a gap in r²SCAN is usually too narrow, unless the bands are inverted, so it needn't be nearer the real one than the gap without.", "r²SCAN can choose the wrong magnetic order, or give one to a crystal that really has none."], "caution": "Some of these results are doubtful; see the notes after them.", "structure": {"cell": {"a": 7.16, "b": 12.438, "c": 7.01, "beta": 109.56}, "sites": [["Li", "2a", 0, 0, 0], ["Li", "4g", 0, 0.3192, 0], ["Bi", "4h", 0, 0.1652, 0.5], ["Np", "2d", 0, 0.5, 0.5], ["Se", "4i", 0.2513, 0, 0.762], ["Se", "8j", 0.2477, 0.1666, 0.2391]], "relaxed_in": "r²SCAN", "starting_structure": "a calculated one from the Alexandria database"}, "values": {"neel_temperature_K": null}, "ground_state": {"method": "r²SCAN", "program": "dft", "energy_above_hull_meV_per_atom": 4, "magnetic_order": "antiferromagnetic", "kind_of_order_is_decided_in_this_method": false}, "notes_on_the_results": {"notes": ["Because of the f moments of Np, none of the figures below is given as a value.", "In this calculation it is an insulator. Its spins are Np 4.00 μB, with what they induce around them. Spin–orbit coupling is left out, and the functional describes the f moments of Np badly, so what follows may be far from the truth.", "The chief couplings in meV, each with the first atom's number of such neighbours and how their spins lie: Np–Np +0.01 (2 at 7.01 Å, parallel), −0.31 (2 at 7.16 Å, opposed), −0.31 (4 at 7.18 Å, half opposed), +0.05 (2 at 8.17 Å, opposed), +0.03 (4 at 9.16 Å, half opposed).", "All of one atom's couplings add up to: Np +0.59 meV. In such a sum each counts as positive where it favours this order. The model fades them out between 7 and 14 Å, and each sum is of the faded ones, though the chief couplings are given whole. Pairs that the crystal's symmetry relates have different couplings in this order, which no Heisenberg model on a rigid lattice would give. The couplings are therefore averaged, and then add up to: Np +0.55 meV. In the model, parallel spins lie 1.1 meV per spin above this order, with the structure held.", "Cooled in UppASD, the model ends in a spiral or canted state, 0.22 meV per spin below this order. That gain is 44.1% of the cooled state's energy. In that state the Np–Np pairs at 7.18 Å that are parallel in this order have a mean cosine of −0.50, and the Np–Np pairs at 7.18 Å that are opposed in this order have a mean cosine of −0.39. That is for the averaged couplings. With those that were calculated, a small turn lowers this order's energy markedly, so a canted state or another order may lie lower.", "In a classical Monte Carlo (UppASD) the cooled state orders at 1.7 K, against 3.8 K in mean field. That state isn't the collinear order that was calculated. Couplings from small turns may not hold so far from the calculated order, so they suggest only that turning some spins would lower it. The Curie–Weiss temperature is −6.4 K for these classical spins.", "In our tests this response put near neighbours' couplings up to about 4 meV too far in favour of the order that it started from. With couplings as weak as these, that can decide whether the order is stable, and raise its temperature and its magnons' energies and speeds.", "The remaining notes are on the crystal's structure and ground state.", "Its orders lie further apart than couplings of spins could put them, mostly by their fillings of the 5f orbitals, so the order is in doubt."]}, "run_times": {"this_property": ["r²SCAN single point (24 atoms, 32 k-points, spin-polarised, light settings): 4.7 min on 16 vCPUs (Intel Xeon).", "r²SCAN single point with exchange couplings (24 atoms, 32 k-points, spin-polarised): 13 min on 32 vCPUs (Intel Xeon).", "UppASD, classical Heisenberg Monte Carlo temperature scan with the model's ground state (2 spins and 34 couplings per cell, supercells of some thousands of spins): 69 s on 16 vCPUs (AMD EPYC).", "Together these used 8.6 vCPU-hours."]}}